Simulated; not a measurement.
{"formula": "Li4Ga3Si3O12Br", "space_group": "P-43n", "property": "piezoelectric response", "method": {"name": "r²SCAN, from the Berry phases and stresses of strained cells, the Born charges and the vibrations at Γ, at 0 K", "program": "dft", "known_error": "In our tests of r²SCAN on three crystals like wurtzite, d₃₃ was 2 to 20% from the measured one, and a soft crystal's coefficients, or those whose electrons' and atoms' parts largely cancel, can be much further off."}, "notes": ["The coefficients are the independent ones of one domain, in Voigt's notation, with x along a and y in the plane of a and b. e is for a held strain, and d for a free crystal. Both change sign in the inverted crystal.", "The remaining notes are on the crystal's structure and ground state.", "The gap in r²SCAN is typically 20 to 30% too narrow, by our tests."], "values": {"largest_longitudinal_e_C_per_m2": 0.2, "largest_longitudinal_d_pC_per_N": 2.5, "largest_shear_d_pC_per_N": 4.3, "size_of_hydrostatic_d_pC_per_N": 0.0, "largest_longitudinal_g_mV_m_per_N": 51.3, "largest_thickness_coupling_k2_percent": 0.7, "largest_shear_thickness_coupling_k2_percent": 1.5, "largest_clamped_film_e31f_C_per_m2": 0.17, "largest_harvesting_figure_GPa": 0.62, "e_C_per_m2": {"e14": 0.17}, "d_pC_per_N": {"d14": 4.3}, "elastic_constants_GPa": {"C11": 88.0, "C12": 44.8, "C44": 40.1}}, "structure": {"cell": {"a": 8.551}, "sites": [["Li", "8e", 0.1785, 0.1785, 0.1785], ["Ga", "6c", 0.25, 0.5, 0], ["Si", "6d", 0.25, 0, 0.5], ["O", "24i", 0.0967, 0.3725, 0.6464], ["Br", "2a", 0, 0, 0]], "relaxed_in": "r²SCAN", "starting_structure": "a calculated one from the Materials Project"}, "ground_state": {"method": "r²SCAN", "program": "dft", "energy_above_hull_meV_per_atom": 0, "magnetic_order": "none"}, "notes_on_the_results": {"notes": ["The longitudinal e is largest in size along [111], at +0.20 C/m². Of that, −0.26 comes from the electrons with the atoms held, and +0.46 from the atoms' shifts, to which the vibration at 909 cm⁻¹ (65% O and 35% Si, by kinetic energy) gives +0.28.", "A plate's most nearly longitudinal thickness vibration has a coupling k² of up to 0.7%, with the plate's normal along [111]. Along it, the static permittivity with the cell held is 5.4, and the stiffness against stretching is 113 GPa. A shear thickness vibration's k² is up to 1.5%, with the normal along [110]. Its motion is along (x, y, z) = (0.00, 0.00, 1.00), with an e of 0.17 C/m² in size and a stiffness at zero field of 40.1 GPa. The static permittivity along that normal is 5.4.", "In a film that its substrate holds in the plane, the transverse coefficient e₃₁,f, which is the charge on its faces for a stretch in the plane, is up to 0.17 C/m² in size, with the film's normal along [001]. With that normal, e₃₁,f is −0.17 C/m² for a stretch along (x, y, z) = (0.71, −0.71, 0.00), against +0.17 for one across that. Of the −0.17, +0.23 comes from the electrons with the atoms held, and −0.40 from the atoms' shifts, to which the vibration at 909 cm⁻¹ (65% O and 35% Si, by kinetic energy) gives −0.25. The harvesting figure e₃₁,f²/ε is up to 0.62 GPa, with the normal along [001], where the film's relative permittivity is 5.4.", "In size, the largest longitudinal d is 2.5 pC/N, along [111]. The largest voltage coefficient g of a plate with electrodes on its faces, which is d over the free crystal's permittivity, both along its normal, is 51.3 mV m/N, along [111]. The largest shear coefficient of any cut is 4.3 pC/N in size, with the field along [001], and the shear in the plane normal to the field. The crystal isn't polar, so an equal pressure on all sides gives no polarisation."]}, "run_times": {"this_property": ["r²SCAN DFPT Γ-point phonons, permittivity and Born charges with their ground state (46 atoms, 3×3×3 k-mesh, further k-points of its own for the field's response): 88 s on 16 vCPUs (AMD EPYC).", "r²SCAN single point with Berry-phase polarisation, 2 runs (46 atoms, 3×3×3 k-mesh): 21 to 42 s each on 4 vCPUs (AMD EPYC).", "r²SCAN single point with Berry-phase polarisation (46 atoms, 3×3×3 k-mesh): 15 s on 16 vCPUs (AMD EPYC).", "Together these used 32 vCPU-minutes."]}}